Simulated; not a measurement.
{"formula": "Mg2Ga2Te2S3", "space_group": "P-3m1", "property": "effective masses", "method": {"name": "r²SCAN+rVV10 without spin–orbit coupling or phonons, as the bare bands' conductivity masses, averaged over each edge's carriers at 300 K", "program": "The DFT code and BoltzTraP2 26.3.1", "known_error": "In our tests against HSE06 with spin–orbit coupling, r²SCAN's mean masses were 8% off for the electrons of 12 semiconductors and 13% off for the holes of nine, which were mostly too light."}, "notes": ["A carrier's mass is the harmonic mean over directions.", "The distance to the next band is the least at one k-point, among the states within 0.1 eV of the edge.", "Spin–orbit coupling on its heavy atoms can change the masses markedly.", "Spin–orbit coupling splits a degenerate valence top, and can make the holes' density-of-states mass lighter.", "The remaining notes are on the crystal's structure and ground state.", "The gap in r²SCAN+rVV10 is typically 20 to 30% too narrow, by our tests.", "With spin–orbit coupling a gap in r²SCAN+rVV10 is usually too narrow, so it needn't be nearer the real one than the gap without."], "structure": {"cell": {"a": 3.939, "c": 16.008}, "sites": [["Mg", "2d", "1/3", "2/3", 0.0922], ["Ga", "2d", "1/3", "2/3", 0.6932], ["Te", "2d", "1/3", "2/3", 0.3878], ["S", "1a", 0, 0, 0], ["S", "2d", "1/3", "2/3", 0.83]], "relaxed_in": "r²SCAN+rVV10", "starting_structure": "a calculated one, made by putting other elements into a structure from the Materials Project or the Crystallography Open Database and relaxing it with the learned potential PET-OMat"}, "values": {"electron_mass_mₑ": 0.32, "electron_masses_by_direction_mₑ": {"in the ab plane": 0.27, "along c": 0.5}, "electron_density_of_states_mass_mₑ": 0.73, "effective_density_of_conduction_states_at_300_K_per_cm3": 1.6e+19, "conduction_bottom_at": "M", "distance_to_the_next_conduction_band_eV": 0.64, "hole_mass_mₑ": 0.69, "hole_masses_by_direction_mₑ": {"in the ab plane": 0.47, "along c": 7.2}, "hole_density_of_states_mass_mₑ": 1.4, "effective_density_of_valence_states_at_300_K_per_cm3": 4.1e+19, "valence_top_at": "Γ", "distance_to_the_next_valence_band_eV": 0.0}, "ground_state": {"method": "r²SCAN+rVV10", "program": "dft", "energy_above_hull_meV_per_atom": 22, "magnetic_order": "none"}, "notes_on_the_results": {"notes": ["Two bands meet at the valence top."]}, "run_times": {"this_property": ["r²SCAN+rVV10 single point with band energies (9 atoms, 72 k-points, bands at 38 k-points): 11 s on 4 vCPUs (AMD EPYC).", "r²SCAN+rVV10 single point with band energies, 5 runs (9 atoms, 72 k-points): from 8 s (bands at 177 k-points) to 15 s (bands at 320 k-points) on 16 vCPUs (AMD EPYC), summing to 53 s.", "BoltzTraP2, band interpolation and Boltzmann transport (9 atoms, 5 bands, 512 irreducible k-points): 35 s on 4 vCPUs (AMD EPYC).", "Together these used 17 vCPU-minutes."]}}